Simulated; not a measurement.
{"formula": "Cs5RbAu2O", "space_group": "I4mm", "property": "band gap", "method": {"name": "HSE06, without phonons or spin–orbit coupling", "program": "dft", "known_error": "In our tests HSE06 closed several narrow gaps, of up to 0.3 eV, and an optical one of 0.75 eV. A zero can also be false where the real crystal has a lower symmetry."}, "notes": ["The calculation keeps the crystal's symmetry, so it could miss a gap that needs orbitals or charges to order, or atoms to pair."], "values": {"band_gap_eV": 0.0, "band_gap_with_spin_orbit_eV": null}, "structure": {"cell": {"a": 8.155, "c": 11.579}, "sites": [["Cs", "2a", 0, 0, 0], ["Cs", "8c", 0.2402, 0.2402, 0.2441], ["Rb", "2a", 0, 0, 0.4731], ["Au", "4b", 0, 0.5, 0.4913], ["O", "2a", 0, 0, 0.2358]], "relaxed_in": "r²SCAN", "starting_structure": "a calculated one from the Alexandria database"}, "ground_state": {"method": "r²SCAN", "program": "dft", "energy_above_hull_meV_per_atom": 67, "band_gap_eV": 0.0, "band_gap_with_spin_orbit_eV": 0.0, "magnetic_order": "none"}, "notes_on_the_results": {"notes": ["HSE06 with spin–orbit coupling wasn't run, since so plain a metal would have no gap with it either."]}, "run_times": {"this_property": ["HSE06 single point with band energies (9 atoms, 75 k-points, bands at 7 k-points): 73 s on 16 vCPUs (Intel Xeon)."]}}